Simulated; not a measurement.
{"film": "amorphous In–Zn oxide (In:Zn = 2:1)", "defect": "one added H", "method": "Plane-wave PAW DFT in VASP 6.6.1, with the potentials In_d, Ga_d_GW, Zn, O and H, at 450 eV, in a periodic amorphous cell of about 72 metal atoms, made self-consistent at the one k-point (¼, ¼, ¼). Each run begins with a rough one in PBEsol, which in a charged cell gives a BRMIX warning, as it starts from neutral atoms. Every run is a single point at a structure that r²SCAN relaxed in our DFT code, in a cell that a learned potential had quenched. A defect's structure is a minimum from a search about one site. It needn't be the lowest there, nor its charge the stable one. The cell has one defect for about 100 O, and a uniform background cancels any charge. Its O are matched to the perfect film's by the least movement, which also names any vacant site, and a distance from the defect is from the nearest of that site and its H. r²SCAN and LAK are meta-GGAs, and HSE06 is a screened hybrid. A quadrupole coupling, as NMR sees it, is C_Q = eQV_zz/h, where V_zz is the largest principal value in size of the electric field gradient at the nucleus, with the atoms at rest and no spin. η is that tensor's asymmetry, from 0 to 1, and near 1 the sign of C_Q means little. Q is 2.85783 for ²H, −25.58 for ¹⁷O, 772 for ¹¹⁵In, 107 for ⁷¹Ga and 122 for ⁶⁷Zn, in mb (Pyykkö, Mol. Phys. 116, 1328, 2018), the last good to 8%. The cores are frozen, so their polarisation is left out. The atoms described are any H, any hydroxyl's O, the nearest metal to any H on metal and, where electrons are trapped, the nearby metal or pair of metals whose spheres gain most s electrons in r²SCAN. Beside an H, those must also match the metals that hold the electrons in our DFT code. If that leaves no O or no metal, the most changed one is added, which is that within 4 Å whose 1s level the defect moves most, up or down. In, Ga and Zn count as bonded to O within 2.65, 2.35 and 2.5 Å, and to H within 2.45, 2.2 and 2.25, and H to O within 1.3.", "film's_making": "The film is modelled by 8 cubic, periodic and stoichiometric cells of 168 atoms, with no surface and no hydrogen of their own. A learned potential cooled each from a melt, at 30 K/ps from 1,900 to 700 K, at no pressure. Most compositions were cooled more slowly, but those like this one then tend to crystallise. r²SCAN relaxed the cells to zero pressure, though a cube keeps a shear stress of about 1 GPa, and aged them: it put a vacancy (neutral, and +2) or a proton at each O, or a hydride beside each metal atom, relaxed, undid that and relaxed again, and kept any form that was over 0.04 eV lower with no O–O or metal–metal bond. A wider search can still find lower ones. A sputtered or ALD film isn't made so, and its structure may differ.", "known_errors": "Against PySCF's r²SCAN with all electrons in 11 small molecules, the gradients at In, Ga and Zn were on average 10 to 12% too small with the usual potentials, and 2 to 4% with semicore ones, which free the next s and p shells. With either they were about 4% too small at O, and 3% too large at H. In four cells of amorphous InGaZnO₄, semicore potentials raised In's by 10%, Ga's by 9% and Zn's by 4%. No value here is corrected for that. In five defects' cells with the usual potentials, a cutoff of 600 eV or four k-points moved an element's in r²SCAN by under 1% on average. No larger cell was tried, and no second code has repeated a film.", "lab_check": "Against seven measured couplings of Zn, Ga and O in crystalline oxides and hydroxides, r²SCAN's median miss was 20%, which misses our bar of 15%, LAK's 20% and HSE06's 18%. r²SCAN's were 20 to 26% too small at three Ga, 43% at the one Zn, and up to 17% too large at three O. With semicore potentials, which we tried afterwards, its median miss was 18%. We found none at In or H, or in a film.", "series": "Quadrupole couplings: added H atoms in amorphous In–Zn oxide (In:Zn = 2:1)", "cell": {"name": "cell 5, site 156", "atoms_with_no_defect": "In48 Zn24 O96", "side_Å": 12.98, "film's_density_g/cm³": 6.48}, "charge": "−1", "hydrogen_is": "H on metal", "atoms_within_4_Å_of_the_defect_or_described_below,_by_their_numbers_in_this_cell,_xyz_in_Å": "H 168: 0.00 0.00 0.00; In 4: -0.98 -1.20 -0.91; In 31: -0.14 1.26 1.44; O 156: 1.17 -0.26 2.26; O 117: -1.54 2.13 -0.05; O 103: 0.91 -2.43 -0.63; O 107: -0.84 0.02 -2.73; Zn 50: 1.68 1.89 -1.33; O 110: 1.05 2.76 0.35; O 85: 2.19 0.16 -2.01; In 41: 1.84 -2.01 1.19; O 133: -2.06 0.50 2.21; O 166: -1.73 -2.42 1.04; In 6: -1.57 1.90 -2.10; O 127: -3.15 -0.71 -0.59; In 8: -3.38 1.04 0.66; Zn 66: 0.95 -0.43 -3.47; Zn 49: -2.32 -1.38 2.61; O 75: 0.25 3.02 -2.29; O 135: -1.83 -2.78 -2.02", "about_this_form": ["This form came from a search for H on metal, which usually isn't the lowest at this charge: in r²SCAN a hydroxyl beside a metal–metal bond is often lower."], "nuclei": [{"nucleus": "²H of atom 168", "is": "an H on metal", "neighbours_(and_how_many_O_each_metal_has)": "In at 1.80 Å (5 O), In at 1.92 Å (5 O); nearest O at 2.56 and 2.63 Å", "C_Q_MHz": {"r²SCAN": 0.072, "LAK": 0.074, "HSE06": 0.073}, "η": {"r²SCAN": 0.11, "LAK": 0.1, "HSE06": 0.12}}, {"nucleus": "¹⁷O of atom 117", "is": "the most changed O within 4 Å", "neighbours_(and_how_many_O_each_metal_has)": "In at 2.07 Å (5 O), In at 2.21 Å (5 O), In at 2.26 Å (6 O), In at 2.28 Å (6 O)", "from_the_defect_Å": 2.63, "in_the_perfect_film": "In at 2.11 Å (5 O), In at 2.12 Å (6 O), In at 2.14 Å (6 O), In at 2.40 Å (6 O)", "moved_from_there_Å": 1.31, "in_the_perfect_film_in_r²SCAN": {"C_Q_MHz": 2.92, "η": 0.42}, "C_Q_MHz": {"r²SCAN": 3.47, "LAK": 3.32, "HSE06": 3.63}, "η": {"r²SCAN": 0.58, "LAK": 0.57, "HSE06": 0.58}}, {"nucleus": "¹¹⁵In of atom 4", "is": "the nearest metal to an H on metal", "neighbours": "O at 2.10, 2.20, 2.25, 2.27 and 2.42 Å; H at 1.80 Å; nearest metal In at 3.02 Å", "from_the_defect_Å": 1.8, "in_the_perfect_film": "O at 2.10, 2.12, 2.17, 2.24, 2.35 and 2.50 Å; nearest metal In at 3.00 Å", "moved_from_there_Å": 0.18, "in_the_perfect_film_in_r²SCAN": {"C_Q_MHz": -225, "η": 0.65}, "C_Q_MHz": {"r²SCAN": -291, "LAK": -293, "HSE06": -301}, "η": {"r²SCAN": 0.28, "LAK": 0.27, "HSE06": 0.28}}], "other_atoms_within_4_Å": {"columns": "the atom (and its neighbours), its distance from the defect in Å, C_Q in MHz in the perfect film in r²SCAN, the same here in r²SCAN, LAK and HSE06, and η here in r²SCAN", "rows": ["In 31 (5 O and 1 H, was 5 O) 1.92 106 -119 -118 -120 0.63", "O 156 (In4) 2.56 -3.60 -2.64 -2.43 -2.79 0.75", "O 103 (In3) 2.67 4.51 4.54 4.18 4.82 0.36", "O 107 (In2Zn, was In3Zn) 2.86 2.52 3.66 3.44 3.84 0.72", "Zn 50 (4 O) 2.86 -22.3 -22.7 -23.0 -24.0 0.15", "O 110 (In2Zn2) 2.97 -2.02 -2.26 -2.23 -2.26 0.47", "O 85 (InZn2) 2.97 4.50 4.69 4.46 4.82 0.22", "In 41 (5 O, was 6 O) 2.98 123 -147 -145 -159 0.51", "O 133 (In3Zn) 3.06 -2.14 -1.44 1.34 -1.58 0.98", "O 166 (In2Zn2) 3.15 -2.39 -2.30 -2.19 -2.43 0.28", "In 6 (5 O, was 6 O) 3.23 171 -261 -260 -273 0.18", "O 127 (In3Zn) 3.28 2.06 2.64 2.41 2.87 0.50", "In 8 (6 O) 3.60 166 108 107 115 0.87", "Zn 66 (4 O) 3.63 19.4 19.6 20.0 19.8 0.46", "Zn 49 (4 O) 3.76 17.8 18.8 19.1 19.2 0.32", "O 75 (In2Zn2) 3.80 -2.48 -2.38 -2.24 -2.50 0.84", "O 135 (In3Zn) 3.89 2.89 3.40 3.17 3.56 0.30"]}, "run_times": ["r²SCAN ground state, with core levels and field gradients, in VASP, 2 runs (168 to 169 atoms): 592 to 785 s each on 16 vCPUs (AMD EPYC, Intel Xeon).", "LAK ground state, with core levels and field gradients, in VASP (169 atoms): 646 s on 16 vCPUs (Intel Xeon).", "HSE06 ground state, with core levels and field gradients, in VASP (169 atoms): 3,852 s on 16 vCPUs (AMD EPYC)."]}